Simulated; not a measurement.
{"formula": "RbAgCeF6", "space_group": "P312", "property": "Bader charges", "method": {"name": "r²SCAN, with Bader's analysis of the density", "program": "our DFT code", "known_error": "In our tests on over 100 crystals, our DFT code's and VASP's mean charges of an element differed by 0.01 e in the median, and by about 0.3 e at most, in perchlorates, where our DFT code's match a calculation with all the electrons."}, "notes": ["A Bader charge is not an oxidation state: in a salt it's usually smaller, and in an alloy it also counts how the atoms share the space.", "Our own script averages the atoms' charges, and gives any maximum of the density on a bond between two like atoms of a non-metal or metalloid to those atoms.", "The remaining notes are on the crystal's structure and ground state.", "r²SCAN puts Cu's and Ag's filled d levels too high, so such a compound's gap is typically 1 to 2 eV too narrow, and can close."], "structure": {"cell": {"a": 6.191, "c": 5.795}, "sites": [["Rb", "1a", 0, 0, 0], ["Ag", "1d", "1/3", "2/3", 0.5], ["Ce", "1f", "2/3", "1/3", 0.5], ["F", "6l", 0.3818, 0.0345, 0.7077]], "relaxed_in": "r²SCAN", "starting_structure": "a calculated one from the Alexandria database"}, "values": {"mean_charges_e": {"Rb": 0.94, "Ag": 0.81, "Ce": 2.61, "F": -0.73}, "mean_basin_volumes_Å3": {"Rb": 27.8, "Ag": 21.1, "Ce": 15.9, "F": 18.2}}, "ground_state": {"method": "r²SCAN", "program": "our DFT code", "energy_above_hull_meV_per_atom": 83, "magnetic_order": "none"}, "notes_on_the_results": {"notes": ["The basins leave out 10% of the cell, where the density is under 0.001 electrons per bohr³.", "The remaining notes are on the crystal's structure and ground state.", "The crystal's relaxation began in space group C2 with 9 atoms in the primitive cell, and ended within 0.03 Å of the higher symmetry of space group P312."]}, "run_times": {"this_property": ["Our DFT code, r²SCAN single point with Bader charges (9 atoms, 192 k-points): 50 s on 4 vCPUs (AMD EPYC)."]}}